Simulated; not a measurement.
{"formula": "K2PtCl6", "space_group": "Fm-3m", "property": "Seebeck coefficient against doping and temperature", "of": {"carriers": "holes"}, "method": {"name": "Boltzmann equation at a constant relaxation time, on r²SCAN's bands with spin–orbit coupling and without rVV10", "program": "The DFT code and BoltzTraP2 26.3.1", "known_error": "In our only tests with gaps over 1 eV in r²SCAN, on three oxides and TiCoSb, whose gaps reach 2.2 eV, it fell short of all 14 measured coefficients, typically by a third."}, "notes": ["BoltzTraP2 interpolated the bands from 39 k-points that symmetry leaves distinct, and misses further points near the edges by about 1 meV.", "Each mass is that of one parabolic band with as many holes and the same conductivity or Seebeck coefficient.", "While one sign of carrier conducts, the coefficient depends on how the relaxation time changes with energy, and not on its length. The second set of values has scattering in proportion to the density of states, which in doped crystals missed measurements by more, nearly always falling short, and sometimes had the wrong sign.", "Doping only moves the Fermi level in the static crystal's bands, which is crude at 10²¹ per cm³. Phonon drag and polarons are left out, and whether the crystal can be so doped or so heated isn't calculated.", "The remaining notes are on the crystal's structure and ground state.", "In our tests on compounds of Rh, Ir, Pd, Pt or Au with oxygen or a halogen, the gap in r²SCAN+rVV10 was typically 30 to 50% narrower than HSE06's, which may itself be too wide.", "With spin–orbit coupling a gap in r²SCAN+rVV10 is usually too narrow, so it needn't be nearer the real one than the gap without."], "caution": "Some of these results are doubtful; see the notes after them.", "values": {"net_doping_per_cm3": [1e+18, 1e+19, 1e+20, 1e+21], "seebeck_coefficient_microvolt_per_K": {"300 K": [726, 528, 330, 138], "600 K": [774, 576, 377, 176], "900 K": [796, 598, 399, 198]}, "seebeck_coefficient_with_scattering_by_density_of_states_microvolt_per_K": {"300 K": [690, 492, 298, 132], "600 K": [773, 574, 377, 183], "900 K": [799, 602, 403, 204]}, "conductivity_over_relaxation_time_1e18_per_ohm_m_s": {"300 K": [0.0083, 0.083, 0.83, 7.7], "600 K": [0.0069, 0.069, 0.69, 6.5], "900 K": [0.0059, 0.059, 0.58, 5.5]}, "undoped_seebeck_coefficient_microvolt_per_K": {"900 K": -766}, "undoped_seebeck_coefficient_with_scattering_by_density_of_states_microvolt_per_K": {"900 K": -1005}, "undoped_conductivity_over_relaxation_time_1e18_per_ohm_m_s": {"900 K": 0.00019}, "undoped_carriers_of_each_sign_per_cm3": {"900 K": 4900000000000000.0}, "fermi_level_below_the_valence_band_top_eV": {"300 K": [-0.16, -0.1, -0.04, 0.04], "600 K": [-0.37, -0.25, -0.13, 0.01], "900 K": [-0.59, -0.41, -0.23, -0.03]}, "conductivity_mass_in_electron_masses": {"300 K": [3.4, 3.4, 3.4, 3.7], "600 K": [4.1, 4.1, 4.1, 4.3], "900 K": [4.8, 4.8, 4.8, 5.1]}, "seebeck_mass_in_electron_masses": {"300 K": [6.0, 6.0, 6.0, 5.5], "600 K": [4.4, 4.4, 4.4, 3.9], "900 K": [3.5, 3.5, 3.4, 3.1]}, "highest_power_factor_over_relaxation_time_1e10_W_per_m_K2_s": {"300 K": 15, "600 K": 20, "900 K": 21}, "doping_at_that_power_factor_per_cm3": {"300 K": 7e+20, "600 K": 9e+20, "900 K": 1e+21}, "seebeck_coefficient_at_that_power_factor_microvolt_per_K": {"300 K": 173, "600 K": 190, "900 K": 198}, "gap_of_these_bands_eV": 1.84}, "structure": {"cell": {"a": 9.661}, "sites": [["K", "8c", 0.25, 0.25, 0.25], ["Pt", "4a", 0, 0, 0], ["Cl", "24e", 0.2407, 0, 0]], "relaxed_in": "r²SCAN+rVV10", "starting_structure": "a measured one from the Crystallography Open Database"}, "ground_state": {"method": "r²SCAN+rVV10", "program": "dft", "energy_above_hull_meV_per_atom": 0, "magnetic_order": "none"}, "notes_on_the_results": {"notes": ["The bands have a gap of 1.84 eV, against a gap of 1.97 eV without spin–orbit coupling.", "Within 0.3 eV of their top, the valence bands have maxima at X (3 valleys). Valleys with a barrier of under 15 meV between them count as one.", "The undoped values hang on the gap, and the coefficient above all on the assumption that electrons and holes have the same relaxation time. At 900 K they hold only for a perfect crystal, since a real one's defects can outnumber so few carriers. At 900 K the coefficient can be tens of μV/K off, since the sums count no state over 18 kT from the Fermi level. At 300 and 600 K the gap is too wide for the sums to give them.", "The highest power factor is sought among the dopings of 10¹⁷ to 10²¹ per cm³ that give the coefficient the carriers' own sign, and leave the Fermi level within 0.5 eV of the gap. At 900 K it is still rising at one of those limits.", "The remaining notes are on the crystal's structure and ground state.", "An estimate puts this formula's other structure higher. It rests on a stored DFT result in the DFT code's r²SCAN, shifted by a fit to the scale of the DFT code's r²SCAN+rVV10. Only the shift depends on a structure that a learned potential relaxed."]}, "run_times": {"this_property": ["r²SCAN single point, 2 runs (9 atoms): 4 s (4×4×4 k-mesh) and 6 s (6×6×6 k-mesh) on 4 vCPUs (AMD EPYC).", "r²SCAN single point with band energies, 2 runs (9 atoms, 4×4×4 k-mesh): 5 s (bands at 20 k-points) and 6 s (bands at 3 k-points) on 4 vCPUs (AMD EPYC).", "r²SCAN+SOC single point with band energies, 2 runs (9 atoms, 4×4×4 k-mesh): 7 s (bands at 16 k-points) and 13 s (bands at 44 k-points) on 16 vCPUs (AMD EPYC).", "r²SCAN+SOC single point with band energies (9 atoms, 4×4×4 k-mesh, bands at 3 k-points): 10 s on 4 vCPUs (AMD EPYC).", "BoltzTraP2, band interpolation and Boltzmann transport (9 atoms, 11 bands, 39 irreducible k-points): 6 s on 4 vCPUs (AMD EPYC).", "BoltzTraP2, band interpolation and search for valleys (9 atoms, 11 bands, 39 irreducible k-points): 2 s on 4 vCPUs (AMD EPYC).", "Together these used 7.9 vCPU-minutes."]}}